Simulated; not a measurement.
{"formula": "RbMgAuSe2", "space_group": "Cmme", "property": "band gap under pressure", "method": {"name": "r²SCAN+rVV10, from cells of slightly less and more volume with the shape and atoms relaxed, at 0 K", "program": "dft", "known_error": "In our tests of r²SCAN on nine mostly stiff crystals without moments, the gap's dE/d ln V was on average 1.0 eV from the measured one and its dE/dP 7 meV per GPa, though a soft crystal's error per GPa can be many times that."}, "notes": ["The slopes leave out spin–orbit coupling, which can change them.", "The remaining notes are on the crystal's structure and ground state.", "The gap in r²SCAN+rVV10 is typically 20 to 30% too narrow, by our tests.", "With spin–orbit coupling a gap in r²SCAN+rVV10 is usually too narrow, so it needn't be nearer the real one than the gap without."], "caution": "Some of these results are doubtful; see the notes after them.", "structure": {"cell": {"a": 6.44, "b": 14.193, "c": 6.039}, "sites": [["Rb", "4g", 0, 0.25, 0.2835], ["Mg", "4a", 0.25, 0, 0], ["Au", "4d", 0, 0, 0.5], ["Se", "8m", 0, 0.1158, 0.7975]], "relaxed_in": "r²SCAN+rVV10", "starting_structure": "a calculated one from the Alexandria database"}, "values": {"gap_slope_with_pressure_meV_per_GPa": null, "gap_slope_with_log_volume_eV": null, "least_direct_gap_slope_with_log_volume_eV": null, "hydrostatic_bulk_modulus_GPa": 25.3}, "ground_state": {"method": "r²SCAN+rVV10", "program": "dft", "energy_above_hull_meV_per_atom": 0, "band_gap_eV": 2.43, "band_gap_with_spin_orbit_eV": 2.24, "magnetic_order": "none"}, "notes_on_the_results": {"notes": ["With 2% less and more volume (steps of 0.02 in ln V), and the shape and atoms relaxed, the pressure changes by +0.54 and −0.48 GPa, which is a bulk modulus of 25.3 GPa. Each 1% of volume changes a by 0.40%, b by 0.30% and c by 0.30%.", "The r²SCAN+rVV10 gap changes by −59 meV when squeezed and by +37 meV when stretched. Those make no single slope. The squeezed side alone gives a dE/d ln V of 2.96 eV and the stretched side 1.84, and neither counts as a result.", "The least direct gap changes by −54 meV when squeezed and by +36 meV when stretched. Those make no single slope. The squeezed side alone gives a dE/d ln V of 2.71 eV and the stretched side 1.81, and neither counts as a result."]}, "run_times": {"this_property": ["r²SCAN+rVV10 relaxation in a fixed cell, 6 runs (10 atoms, 144 k-points): from 9 s (1 step) to 22 s (4 steps) on 16 vCPUs (Intel Xeon), summing to 91 s.", "r²SCAN+rVV10 single point with band energies, 3 runs (10 atoms, 36 k-points): from 18 s (bands at 31 k-points) to 22 s (bands at 49 k-points) on 4 vCPUs (Intel Xeon), summing to 58 s.", "Together these used 28 vCPU-minutes."]}}